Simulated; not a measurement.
{"formula": "Ti2MnRh", "space_group": "P4/mmm", "property": "orbital make-up of the electronic states", "method": {"name": "r²SCAN, with Löwdin's projections of the states", "program": "our DFT code", "known_error": "In our tests on 61 crystals, our DFT code and VASP agreed within 0.05 eV on a centre and 1 point on a share nine times in ten, but another choice of orbitals often changes a share by 10 to 60% of itself, and typically moves a centre by 0.1 eV, or by 0.3 for an early metal's d and 0.7 for a metal's p."}, "notes": ["Our DFT code projects the states on free atoms' orbitals, made orthogonal by Löwdin's method, and our own script averages over energy, so counts and shares are approximate.", "A shell's centre is the mean energy of the middle 80% of its filled states, over all its element's atoms, and its marks are the means around their 10% and 90% points. Its count includes its share of the bonds, so a formally empty shell has one too.", "Energies are from the Fermi level, and states are counted down to −12 eV, or −17 for Ti 3d. A shell may have gaps between its marks, so its centre is a mean and needn't be a level. Weight in a distant band can pull a mark far out, and the centre too.", "Densities of states are of both spins, and are converged to about 5%, except beside narrow peaks and in dips. Those at the Fermi level are averaged over about 0.1 eV, so beside a steep edge they take in its tail.", "The rest of the states lies in shells that aren't named, such as most elements' outer s, or in no orbital, as between the atoms. Most metals' empty p shells aren't projected on, so their neighbours' counts and shares take in part of that weight."], "caution": "The crystal's structure or ground state is in some doubt; see the notes after the results.", "structure": {"cell": {"a": 3.01, "c": 6.075}, "sites": [["Ti", "2g", 0, 0, 0.2345], ["Mn", "1c", 0.5, 0.5, 0], ["Rh", "1d", 0.5, 0.5, 0.5]], "relaxed_in": "r²SCAN", "starting_structure": "a calculated one from the Open Quantum Materials Database"}, "values": {"filled_shells": {"Ti 3d": {"electrons_per_atom": 2.8, "centre_eV": -2.36, "lower_mark_eV": -4.4, "upper_mark_eV": -0.9}, "Mn 3d": {"electrons_per_atom": 6.0, "centre_eV": -1.64, "lower_mark_eV": -3.1, "upper_mark_eV": -0.8}, "Rh 4d": {"electrons_per_atom": 8.3, "centre_eV": -3.56, "lower_mark_eV": -4.8, "upper_mark_eV": -1.9}}, "states_at_the_fermi_level_per_eV_per_atom": 0.19, "mean_states_per_eV_per_atom_in_ranges_from_the_fermi_level": {"−1.5 to 0 eV": 0.95, "−0.3 to 0 eV": 0.18, "0 to 0.3 eV": 0.3, "0 to 1.5 eV": 1.14}, "shares_at_the_fermi_level_percent": {"Ti 3d": 42, "Rh 4d": 26, "Mn 3d": 15, "the rest": 17}, "states_at_the_fermi_level_per_eV_per_atom_of_its_element": {"Ti 3d": 0.16, "Mn 3d": 0.11, "Rh 4d": 0.2}}, "ground_state": {"method": "r²SCAN", "program": "our DFT code", "energy_above_hull_meV_per_atom": 0, "magnetic_order": "none"}, "notes_on_the_results": {"notes": ["Within 1.5 eV of the Fermi level the density of states, per eV and atom and averaged over about 0.1 eV, is highest (2.45) at the upper end of that range. Within 1.5 eV of the Fermi level it is lowest (0.16) at −0.05 eV.", "The remaining notes are on the crystal's structure and ground state.", "Learned potentials relaxed some other structures of this formula and put them higher, and DFT didn't calculate them, so one may still be lower."]}, "run_times": {"this_property": ["Our DFT code, r²SCAN single point with density of states (4 atoms, 864 k-points, 5,324-point k-mesh for the density of states): 23 s on 4 vCPUs (AMD EPYC)."]}}